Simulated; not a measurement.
{"material": "Ba₀.₅Sr₀.₅HfO₃/SrZrO₃ on LaIn₀.₅Y₀.₅O₃(001)", "family": "junctions of perovskite oxides", "design": {"substrate": "LaIn0.5Y0.5O3", "face": "001", "first": "Ba0.5Sr0.5HfO3", "second": "SrZrO3"}, "junction": "Ba₀.₅Sr₀.₅HfO₃/SrZrO₃ on LaIn₀.₅Y₀.₅O₃(001)", "structure": "perovskite", "substrate": "LaIn₀.₅Y₀.₅O₃", "face": "(001)", "method": {"program": "dft", "version": "0.2.0 for most permittivities and relaxations of superlattices", "settings": "PAW at 520 eV. Each layer is relaxed in r²SCAN as a strained bulk crystal. Its band edges are those of a dielectric-dependent hybrid, which is PBE0 with its share of exact exchange set once to the inverse of the layer's electronic permittivity in r²SCAN. r²SCAN adds the shifts from a finer k-mesh and from spin–orbit coupling. The potentials at the atoms of an r²SCAN superlattice line up the two layers, whose middles are held while the interfaces relax, and the barriers are the mean of its two interfaces'."}, "check_against_measurements": {"summary": "The barrier for holes was compared with five measured junctions (Schafranek et al., 2011; Treske et al., 2015; Baniecki et al., 2017; Kim et al., 2019; Hoffmann et al., 2026), which are too few for a verdict. Two of the five are photoemission values that their authors think 0.3 and 0.4 eV too small, and two more junctions were left out since laboratories disagree. Its mean error was 0.58 eV in a value, more than the measured values' mean size of 0.34 eV, and 0.43 eV in a change between two junctions, which beats predicting no change (0.73 eV) only through one of the five. Two barriers calculated as 1.1 eV were measured as 0.16 and 0.30 eV, and one calculated as −0.54 eV as 0.15 eV. HSE06, which hadn't been chosen beforehand, did better on the same five, with 0.37 eV in a value and 0.16 eV in a change. The barrier for electrons did worse than predicting no change, with a mean error of 1.2 eV on six junctions, whose values were derived from valence offsets and gaps, or from tunnelling fits that their authors call underestimates (Kim et al., 2017 and 2019; Cho et al., 2021). Alloys and the gaps are unchecked.", "properties": {"barrier for holes": {"bar": "missed, with too few cases, an error in a change of 0.43 eV, against a bar of 0.35 and 0.73 for predicting no change, and an error in a value of 0.58 eV, against a bar of 0.17", "least_change_taken_as_resolved": "0.75 eV"}}, "failed": {"barrier for electrons": "an error in a change of 0.83 eV, against a bar of 0.13 and 0.27 for predicting no change"}}, "warnings": "An alloy is one small ordered cell, the interfaces are undoped, and the atoms don't vibrate. Whether a layer could be grown, or would relax its strain, separate or take another structure, is untested. Each bulk layer keeps a centre of inversion, so a ferroelectric is calculated unpolarised. The superlattice's free planes can polarise. In five junctions with a titanate, barring their moves in the plane changed the r²SCAN line-up by up to 0.05 eV. Relaxed in the DFT code's r²SCAN, eleven alloys' lattice constants lay from 0.1% below to 0.8% above the interpolated ones, so an alloy's strains can be out by that much. Two B cations in equal amounts are in rock-salt order, whose gap may be far from a random alloy's. The layers share an AO plane at one interface and a BO₂ plane at the other, and the barriers are the mean of the two. Those planes leave no charge even where the cations' valences differ, so any electron gas is left out.", "definitions": "The barrier for electrons is the second layer's conduction edge less the first's, and that for holes is the first's valence edge less the second's. Of the four methods, the last is the result, and the only one that the check against measurements speaks of. The substrate only sets the lattice in the plane. Strain is positive under tension, against a lattice that in an alloy is interpolated linearly between calculated ones.", "barriers_from_the_first_layer_into_the_second_eV": {"r²SCAN": {"electrons": -0.245, "holes": 0.074}, "HSE06": {"electrons": -0.247, "holes": 0.092}, "dielectric-dependent hybrid": {"electrons": -0.257, "holes": 0.078}, "that hybrid with spin–orbit coupling": {"electrons": -0.198, "holes": 0.075}}, "calculated_alignment": "between straddling and staggered, as one barrier is under 0.1 eV", "layers": [{"material": "Ba₀.₅Sr₀.₅HfO₃", "is_an_ordered_model_of_an_alloy": true, "strains_along_the_cell_vectors_in_the_plane_percent": [1.3, 1.3], "principal_strains_in_the_plane_percent": [1.3, 1.3], "strain_along_the_growth_percent": -0.68, "mean_bonds_A": {"Hf–O": 2.094}, "mean_B_O_B_angles_degrees": {"in the plane": 170.0, "across the plane": 163.4}, "electronic_permittivity_r2scan": 4.21, "share_of_exact_exchange": 0.238, "orbitals_of_the_edges_r2scan": {"valence": {"O 2p": 0.998}, "conduction": {"O 2p": 0.016, "Hf 5d": 0.982}}, "gap_eV": {"r²SCAN": 4.361, "HSE06": 5.369, "dielectric-dependent hybrid": 6.012, "that hybrid with spin–orbit coupling": 5.946}, "structure_before_relaxing_A": {"symbols": ["O", "O", "O", "O", "O", "O", "O", "O", "O", "O", "O", "O", "Hf", "Hf", "Hf", "Hf", "Ba", "Sr", "Ba", "Sr"], "cell": [[5.92, 0.0, 0.0], [0.0, 5.92, 0.0], [0.0, 0.0, 8.20018]], "positions": [[1.332, 1.628, -0.205021], [4.292, 1.332, 0.205021], [1.628, 4.588, -0.205021], [4.588, 4.292, 0.205021], [0.295976, 0.0, 2.050045], [2.664024, 2.96, 2.050045], [1.332, 1.628, 4.305111], [4.292, 1.332, 3.895069], [1.628, 4.588, 4.305111], [4.588, 4.292, 3.895069], [-0.295976, 0.0, 6.150135], [3.255976, 2.96, 6.150135], [0.0, 0.0, 0.0], [2.96, 2.96, 0.0], [0.0, 0.0, 4.10009], [2.96, 2.96, 4.10009], [2.96, 0.0, 2.050045], [0.0, 2.96, 2.050045], [2.96, 0.0, 6.150135], [0.0, 2.96, 6.150135]]}, "structure_after_relaxing_A": {"symbols": ["O", "O", "O", "O", "O", "O", "O", "O", "O", "O", "O", "O", "Hf", "Hf", "Hf", "Hf", "Ba", "Sr", "Ba", "Sr"], "cell": [[5.92, 0.0, 0.0], [0.0, 5.92, 0.0], [0.0, 0.0, 8.207499]], "positions": [[1.397503, 1.562574, 7.932944], [4.392548, 1.432553, 0.006711], [1.527452, 4.487447, 8.200788], [4.522497, 4.357426, 0.274555], [0.17811, 0.24025, 2.051875], [2.711151, 2.790355, 2.051875], [1.397503, 1.562574, 4.378304], [4.392548, 1.432553, 4.097039], [1.527452, 4.487447, 4.11046], [4.522497, 4.357426, 3.829195], [5.74189, -0.24025, 6.155624], [3.208849, 3.129645, 6.155624], [0.0, 0.0, 0.0], [2.96, 2.96, 0.0], [0.0, 0.0, 4.103749], [2.96, 2.96, 4.103749], [2.975439, -0.016766, 2.051875], [0.035884, 2.920212, 2.051875], [2.944561, 0.016766, 6.155624], [-0.035884, 2.999788, 6.155624]]}}, {"material": "SrZrO₃", "is_an_ordered_model_of_an_alloy": false, "strains_along_the_cell_vectors_in_the_plane_percent": [1.86, 1.86], "principal_strains_in_the_plane_percent": [1.86, 1.86], "strain_along_the_growth_percent": -1.22, "mean_bonds_A": {"Zr–O": 2.116}, "mean_B_O_B_angles_degrees": {"in the plane": 158.4, "across the plane": 153.6}, "electronic_permittivity_r2scan": 4.25, "share_of_exact_exchange": 0.235, "orbitals_of_the_edges_r2scan": {"valence": {"O 2p": 0.985, "Sr 5s": 0.005}, "conduction": {"O 2p": 0.019, "Zr 4d": 0.97, "Sr 5s": 0.008}}, "gap_eV": {"r²SCAN": 4.19, "HSE06": 5.214, "dielectric-dependent hybrid": 5.833, "that hybrid with spin–orbit coupling": 5.823}, "structure_before_relaxing_A": {"symbols": ["O", "O", "O", "O", "O", "O", "O", "O", "O", "O", "O", "O", "Zr", "Zr", "Zr", "Zr", "Sr", "Sr", "Sr", "Sr"], "cell": [[5.92, 0.0, 0.0], [0.0, 5.92, 0.0], [0.0, 0.0, 8.129693]], "positions": [[1.332, 1.628, -0.203228], [4.292, 1.332, 0.203228], [1.628, 4.588, -0.203228], [4.588, 4.292, 0.203228], [0.296021, 0.0, 2.032423], [2.663979, 2.96, 2.032423], [1.332, 1.628, 4.268074], [4.292, 1.332, 3.861619], [1.628, 4.588, 4.268074], [4.588, 4.292, 3.861619], [-0.296021, 0.0, 6.09727], [3.256021, 2.96, 6.09727], [0.0, 0.0, 0.0], [2.96, 2.96, 0.0], [0.0, 0.0, 4.064847], [2.96, 2.96, 4.064847], [2.96, 0.0, 2.032423], [0.0, 2.96, 2.032423], [2.96, 0.0, 6.09727], [0.0, 2.96, 6.09727]]}, "structure_after_relaxing_A": {"symbols": ["O", "O", "O", "O", "O", "O", "O", "O", "O", "O", "O", "O", "Zr", "Zr", "Zr", "Zr", "Sr", "Sr", "Sr", "Sr"], "cell": [[5.92, 0.0, 0.0], [0.0, 5.92, 0.0], [0.0, 0.0, 8.119858]], "positions": [[1.318926, 1.643267, 7.792309], [4.278926, 1.316733, 0.327549], [1.641074, 4.603267, 7.792309], [4.601074, 4.276733, 0.327549], [0.46353, 0.107983, 2.029964], [2.49647, 3.067983, 2.029964], [1.318926, 1.643267, 4.387478], [4.278926, 1.316733, 3.73238], [1.641074, 4.603267, 4.387478], [4.601074, 4.276733, 3.73238], [5.45647, -0.107983, 6.089893], [3.42353, 2.852017, 6.089893], [0.0, -0.0, 0.0], [2.96, 2.96, 0.0], [0.0, -0.0, 4.059929], [2.96, 2.96, 4.059929], [2.998023, -0.160378, 2.029964], [-0.038023, 2.799622, 2.029964], [2.921977, 0.160378, 6.089893], [0.038023, 3.120378, 6.089893]]}}], "superlattice": {"thicknesses_A": {"Ba₀.₅Sr₀.₅HfO₃": 22.6, "SrZrO₃": 26.4}, "atoms_held": [1, 3, 6, 8, 11, 14, 17, 20, 23, 26, 29, 31, 34, 36, 39, 42, 45, 48, 51, 53, 56, 59, 63, 66, 70, 73, 76, 79, 82, 85, 89, 92, 95, 98, 102, 105, 108, 111, 115, 118], "structure_before_relaxing_A": {"symbols": ["O", "O", "O", "O", "O", "O", "O", "O", "O", "O", "O", "O", "O", "O", "O", "O", "O", "O", "O", "O", "O", "O", "O", "O", "O", "O", "O", "O", "O", "O", "O", "O", "O", "Hf", "Hf", "Hf", "Hf", "Hf", "Hf", "Hf", "Hf", "Hf", "Hf", "Hf", "Ba", "Ba", "Ba", "Sr", "Sr", "Sr", "Ba", "Ba", "Sr", "Sr", "Sr", "O", "O", "O", "O", "O", "O", "O", "O", "O", "O", "O", "O", "O", "O", "O", "O", "O", "O", "O", "O", "O", "O", "O", "O", "O", "O", "O", "O", "O", "O", "O", "O", "O", "O", "O", "O", "O", "O", "O", "Zr", "Zr", "Zr", "Zr", "Zr", "Zr", "Zr", "Zr", "Zr", "Zr", "Zr", "Zr", "Zr", "Sr", "Sr", "Sr", "Sr", "Sr", "Sr", "Sr", "Sr", "Sr", "Sr", "Sr", "Sr", "Sr"], "cell": [[5.92, 0.0, 0.0], [0.0, 5.92, 0.0], [0.0, 0.0, 48.960161]], "positions": [[1.397503, 1.562574, 48.685606], [1.397503, 1.562574, 7.932944], [1.397503, 1.562574, 16.140443], [4.392548, 1.432553, 8.21421], [4.392548, 1.432553, 16.421709], [1.527452, 4.487447, 48.95345], [1.527452, 4.487447, 8.200788], [1.527452, 4.487447, 16.408287], [4.522497, 4.357426, 8.482054], [4.522497, 4.357426, 16.689553], [0.17811, 0.24025, 2.051875], [0.17811, 0.24025, 10.259374], [0.17811, 0.24025, 18.466873], [2.711151, 2.790355, 2.051875], [2.711151, 2.790355, 10.259374], [2.711151, 2.790355, 18.466873], [1.397503, 1.562574, 4.378304], [1.397503, 1.562574, 12.585803], [1.397503, 1.562574, 20.793302], [4.392548, 1.432553, 4.097039], [4.392548, 1.432553, 12.304538], [4.392548, 1.432553, 20.512037], [1.527452, 4.487447, 4.11046], [1.527452, 4.487447, 12.317959], [1.527452, 4.487447, 20.525458], [4.522497, 4.357426, 3.829195], [4.522497, 4.357426, 12.036694], [4.522497, 4.357426, 20.244193], [5.74189, 5.67975, 6.155624], [5.74189, 5.67975, 14.363123], [3.208849, 3.129645, 6.155624], [3.208849, 3.129645, 14.363123], [3.208849, 3.129645, 22.570622], [0.0, 0.0, 0.0], [0.0, 0.0, 8.207499], [0.0, 0.0, 16.414998], [2.96, 2.96, 8.207499], [2.96, 2.96, 16.414998], [0.0, 0.0, 4.103749], [0.0, 0.0, 12.311248], [0.0, 0.0, 20.518747], [2.96, 2.96, 4.103749], [2.96, 2.96, 12.311248], [2.96, 2.96, 20.518747], [2.975439, 5.903234, 2.051875], [2.975439, 5.903234, 10.259374], [2.975439, 5.903234, 18.466873], [0.035884, 2.920212, 2.051875], [0.035884, 2.920212, 10.259374], [0.035884, 2.920212, 18.466873], [2.944561, 0.016766, 6.155624], [2.944561, 0.016766, 14.363123], [5.884116, 2.999788, 6.155624], [5.884116, 2.999788, 14.363123], [5.884116, 2.999788, 22.570622], [1.318926, 1.643267, 24.273038], [1.318926, 1.643267, 32.392896], [1.318926, 1.643267, 40.512754], [4.278926, 1.316733, 24.928136], [4.278926, 1.316733, 33.047994], [4.278926, 1.316733, 41.167852], [4.278926, 1.316733, 0.327549], [1.641074, 4.603267, 24.273038], [1.641074, 4.603267, 32.392896], [1.641074, 4.603267, 40.512754], [4.601074, 4.276733, 24.928136], [4.601074, 4.276733, 33.047994], [4.601074, 4.276733, 41.167852], [4.601074, 4.276733, 0.327549], [0.46353, 0.107983, 26.630551], [0.46353, 0.107983, 34.750409], [0.46353, 0.107983, 42.870267], [2.49647, 3.067983, 26.630551], [2.49647, 3.067983, 34.750409], [2.49647, 3.067983, 42.870267], [1.318926, 1.643267, 28.988065], [1.318926, 1.643267, 37.107923], [1.318926, 1.643267, 45.227781], [4.278926, 1.316733, 28.332967], [4.278926, 1.316733, 36.452825], [4.278926, 1.316733, 44.572683], [1.641074, 4.603267, 28.988065], [1.641074, 4.603267, 37.107923], [1.641074, 4.603267, 45.227781], [4.601074, 4.276733, 28.332967], [4.601074, 4.276733, 36.452825], [4.601074, 4.276733, 44.572683], [5.45647, 5.812017, 22.570622], [5.45647, 5.812017, 30.69048], [5.45647, 5.812017, 38.810338], [5.45647, 5.812017, 46.930196], [3.42353, 2.852017, 30.69048], [3.42353, 2.852017, 38.810338], [3.42353, 2.852017, 46.930196], [0.0, 0.0, 24.600587], [0.0, 0.0, 32.720445], [0.0, 0.0, 40.840303], [2.96, 2.96, 24.600587], [2.96, 2.96, 32.720445], [2.96, 2.96, 40.840303], [2.96, 2.96, 0.0], [0.0, 0.0, 28.660516], [0.0, 0.0, 36.780374], [0.0, 0.0, 44.900232], [2.96, 2.96, 28.660516], [2.96, 2.96, 36.780374], [2.96, 2.96, 44.900232], [2.998023, 5.759622, 26.630551], [2.998023, 5.759622, 34.750409], [2.998023, 5.759622, 42.870267], [5.881977, 2.799622, 26.630551], [5.881977, 2.799622, 34.750409], [5.881977, 2.799622, 42.870267], [2.921977, 0.160378, 22.570622], [2.921977, 0.160378, 30.69048], [2.921977, 0.160378, 38.810338], [2.921977, 0.160378, 46.930196], [0.038023, 3.120378, 30.69048], [0.038023, 3.120378, 38.810338], [0.038023, 3.120378, 46.930196]]}, "structure_after_relaxing_A": {"symbols": ["O", "O", "O", "O", "O", "O", "O", "O", "O", "O", "O", "O", "O", "O", "O", "O", "O", "O", "O", "O", "O", "O", "O", "O", "O", "O", "O", "O", "O", "O", "O", "O", "O", "Hf", "Hf", "Hf", "Hf", "Hf", "Hf", "Hf", "Hf", "Hf", "Hf", "Hf", "Ba", "Ba", "Ba", "Sr", "Sr", "Sr", "Ba", "Ba", "Sr", "Sr", "Sr", "O", "O", "O", "O", "O", "O", "O", "O", "O", "O", "O", "O", "O", "O", "O", "O", "O", "O", "O", "O", "O", "O", "O", "O", "O", "O", "O", "O", "O", "O", "O", "O", "O", "O", "O", "O", "O", "O", "O", "Zr", "Zr", "Zr", "Zr", "Zr", "Zr", "Zr", "Zr", "Zr", "Zr", "Zr", "Zr", "Zr", "Sr", "Sr", "Sr", "Sr", "Sr", "Sr", "Sr", "Sr", "Sr", "Sr", "Sr", "Sr", "Sr"], "cell": [[5.92, 0.0, 0.0], [0.0, 5.92, 0.0], [0.0, 0.0, 48.960161]], "positions": [[1.386316, 1.579765, 48.650257], [1.397503, 1.562574, 7.932944], [1.401466, 1.551553, 16.148625], [4.392548, 1.432553, 8.21421], [4.403026, 1.443132, 16.484077], [1.617122, 4.575328, 48.708013], [1.527452, 4.487447, 8.200788], [1.51583, 4.474787, 16.347998], [4.522497, 4.357426, 8.482054], [4.510871, 4.360689, 16.687175], [0.259651, 0.149323, 2.051625], [0.17811, 0.24025, 10.259374], [0.249952, 0.161848, 18.472074], [2.615411, 2.884469, 2.053867], [2.711151, 2.790355, 10.259374], [2.635506, 2.877027, 18.476954], [1.407622, 1.538235, 4.374382], [1.397503, 1.562574, 12.585803], [1.424892, 1.560833, 20.827294], [4.407554, 1.447057, 4.013507], [4.392548, 1.432553, 12.304538], [4.395635, 1.419894, 20.351844], [1.500253, 4.45908, 4.203452], [1.527452, 4.487447, 12.317959], [1.598136, 4.543218, 20.751537], [4.498975, 4.365271, 3.836995], [4.522497, 4.357426, 12.036694], [4.581928, 4.322792, 20.222898], [5.713894, 5.706354, 6.156963], [5.74189, 5.67975, 14.363123], [3.227408, 3.098888, 6.155027], [3.208849, 3.129645, 14.363123], [3.385429, 2.943137, 22.552072], [0.004901, 0.019786, -0.012703], [0.0, 0.0, 8.207499], [0.004707, -0.017573, 16.419739], [2.96, 2.96, 8.207499], [2.945325, 2.961109, 16.420182], [0.00212, -0.017388, 4.101392], [0.0, 0.0, 12.311248], [0.008573, 0.0141, 20.533735], [2.944232, 2.95876, 4.105208], [2.96, 2.96, 12.311248], [2.99456, 2.970365, 20.529669], [2.979303, 5.893948, 2.048112], [2.975439, 5.903234, 10.259374], [2.98272, 5.893893, 18.480153], [-0.003011, 2.877243, 2.098886], [0.035884, 2.920212, 10.259374], [0.001715, 2.882753, 18.433263], [2.947156, 0.01576, 6.156945], [2.944561, 0.016766, 14.363123], [5.888972, 3.000801, 6.160226], [5.884116, 2.999788, 14.363123], [5.951953, 3.077044, 22.508566], [1.312508, 1.649906, 24.248909], [1.318926, 1.643267, 32.392896], [1.319156, 1.642761, 40.508255], [4.268382, 1.308373, 24.872502], [4.278926, 1.316733, 33.047994], [4.278655, 1.316661, 41.169243], [4.366139, 1.380417, 0.183609], [1.651094, 4.616209, 24.279037], [1.641074, 4.603267, 32.392896], [1.640988, 4.603864, 40.514343], [4.603904, 4.275581, 24.920749], [4.601074, 4.276733, 33.047994], [4.601197, 4.276438, 41.169107], [4.615894, 4.295758, 0.307605], [0.457511, 0.121199, 26.617451], [0.46353, 0.107983, 34.750409], [0.461865, 0.118588, 42.871557], [2.49911, 3.062339, 26.619252], [2.49647, 3.067983, 34.750409], [2.493409, 3.061842, 42.867594], [1.317378, 1.64473, 28.982825], [1.318926, 1.643267, 37.107923], [1.314333, 1.648109, 45.237877], [4.276047, 1.313375, 28.323228], [4.278926, 1.316733, 36.452825], [4.271208, 1.309701, 44.599944], [1.643045, 4.605377, 28.9751], [1.641074, 4.603267, 37.107923], [1.649442, 4.613669, 45.21387], [4.604255, 4.273576, 28.322997], [4.601074, 4.276733, 36.452825], [4.602851, 4.276467, 44.561394], [5.49937, 5.791247, 22.54636], [5.459594, 5.812737, 30.68539], [5.45647, 5.812017, 38.810338], [5.486542, 5.784871, 46.936436], [3.420833, 2.853836, 30.685709], [3.42353, 2.852017, 38.810338], [3.400574, 2.911282, 46.922732], [0.009576, -0.01572, 24.584376], [0.0, 0.0, 32.720445], [0.000277, -6e-06, 40.840794], [2.955924, 2.952807, 24.585577], [2.96, 2.96, 32.720445], [2.959769, 2.959335, 40.839266], [2.992897, 2.98061, -0.006691], [0.000417, -0.000176, 28.652142], [0.0, 0.0, 36.780374], [0.003763, -0.008559, 44.901994], [2.960992, 2.958122, 28.652226], [2.96, 2.96, 36.780374], [2.954181, 2.961723, 44.896328], [3.000939, 5.752363, 26.612613], [2.998023, 5.759622, 34.750409], [2.999024, 5.758872, 42.873291], [5.883151, 2.793518, 26.614048], [5.881977, 2.799622, 34.750409], [5.879832, 2.795307, 42.873075], [2.944965, 0.119795, 22.555258], [2.92077, 0.160269, 30.684823], [2.921977, 0.160378, 38.810338], [2.936361, 0.154733, 46.92539], [0.039149, 3.121035, 30.685353], [0.038023, 3.120378, 38.810338], [0.033055, 3.098444, 46.9678]]}}, "run_times": ["r²SCAN relaxation of a strained layer in the DFT code, 4 runs (20 atoms): 43 to 161 s each on 16 vCPUs (Intel Xeon).", "r²SCAN bands and permittivity of a strained layer in the DFT code, 2 runs (20 atoms): 195 to 304 s each on 16 vCPUs (Intel Xeon).", "r²SCAN, HSE06, dielectric-dependent hybrid and spin–orbit levels of a strained layer in the DFT code, 2 runs (20 atoms): 199 to 609 s each on 16 vCPUs (Intel Xeon).", "r²SCAN relaxation of the superlattice (120 atoms): 562 s on 16 vCPUs (Intel Xeon)."]}